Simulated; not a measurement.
{"formula": "SrNi2As2", "space_group": "I4/mmm", "property": "phonon-limited electrical resistivity", "method": {"name": "An attempt at harmonic phonons and their coupling to the electrons by linear response in r²SCAN, without spin–orbit coupling", "program": "dft", "known_error": "In our tests, several metals that have been made had an imaginary phonon in PBEsol, and of the 48 that didn't, three had one in r²SCAN."}, "structure": {"cell": {"a": 4.082, "c": 10.959}, "sites": [["Sr", "2a", 0, 0, 0], ["Ni", "4d", 0, 0.5, 0.25], ["As", "4e", 0, 0, 0.3543]], "relaxed_in": "r²SCAN", "starting_structure": "a calculated one from the Materials Project"}, "values": {"resistivity_300K_microohm_cm": null}, "ground_state": {"method": "r²SCAN", "program": "dft", "energy_above_hull_meV_per_atom": 0, "magnetic_order": "none"}, "notes_on_the_results": {"notes": ["No value is given. In r²SCAN it has an imaginary harmonic phonon, of 2.9i meV at q = (0.2, 0, 0.33) in the reciprocal axes of the cell that is given. The crystal may distort, or be held by its atoms' own motion, or the functional may be wrong. A mode this small can also come from too few k-points. In that phonon, Ni has 64% of the atoms' mean square displacement and As 36%. That displacement is 100% in the plane of a and b. Of the mean square motion between Ni and its nearest neighbours (As), 2% is along the bonds and the rest across them. There were 3 runs, in which the phonons' mesh, the k-points and the Fermi surface's mesh stood for supercells of the following widths. At 12, 35 and 93 Å, a calculated phonon was imaginary, at 2.4i meV. At 16, 32 and 95 Å, a calculated phonon was imaginary, at 2.3i meV. At 20, 41 and 123 Å, a calculated phonon was imaginary, at 2.9i meV. For the linear response, the crystal was first relaxed again in r²SCAN, where its volume is 0.2% smaller."]}, "run_times": {"this_property": ["r²SCAN single point, 2 runs (5 atoms): 5 s (128 k-points) and 9 s (972 k-points) on 4 vCPUs (AMD EPYC).", "r²SCAN relaxation (5 atoms, 400 k-points, 5 steps): 10 s on 4 vCPUs (AMD EPYC).", "r²SCAN DFPT electron–phonon coupling with its ground state, Boltzmann resistivity and Eliashberg equations, completed despite an imaginary phonon (5 atoms, 432 k-points, 16-point q-mesh, 8,192-point fine k- and q-mesh): 79 min on 16 vCPUs (Intel Xeon).", "r²SCAN DFPT electron–phonon coupling with its ground state, Boltzmann resistivity and Eliashberg equations, completed despite an imaginary phonon (5 atoms, 256 k-points, 32-point q-mesh, 6,912-point fine k- and q-mesh): 17 min on 60 vCPUs (Intel Xeon).", "r²SCAN DFPT electron–phonon coupling with its ground state, Boltzmann resistivity and Eliashberg equations, stopped early after an imaginary phonon (5 atoms, 600 k-points, 75-point q-mesh): 2.0 min on 60 vCPUs (Intel Xeon).", "Together these used 40 vCPU-hours."]}}